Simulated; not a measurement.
{"material": "amorphous Ti₀.₈Al₀.₂O₁.₉ on GaN", "family": "amorphous insulators on GaN and silicon carbide", "design": {"channel": "GaN", "host": "Ti", "guest": "Al", "share": 0.2, "nitrogen": 0}, "what": "one periodic stack of amorphous Ti₀.₈Al₀.₂O₁.₉ and GaN(0001), with two interfaces", "formula": "Al8Ga120Ti32H18N120O85", "method": "Quenched from the melt with the learned potential PET-MAD, and partly relaxed in r²SCAN with the channel's inner planes held. The barriers use this stack's line-up, HSE06 edges for the channel, and dielectric-dependent PBE0 edges for the vibrating glass. The channel is two mirrored halves, whose backs are capped with hydrogen and face each other across a gap.", "check_against_measurements": {"summary": "Barriers for holes were compared with 18 photoemission values from three groups, mostly of simple oxides on GaN. A change of insulator within one group's values was 0.63 eV off, against 1.03 eV for predicting no change, but among the metal oxides alone it was hardly better than predicting no change. Barriers for electrons failed the same check (1.6 eV off, no better than no change), and oxynitrides, the interface's own dipole and the other properties are unchecked.", "properties": {"barrier for holes": {"bar": "missed, with an error in a change of 0.63 eV, where 0.5 was allowed and predicting no change gives 1.03", "least_change_taken_as_resolved": "0.65 eV"}}, "failed": {"barrier for electrons": "an error in a change of 1.63 eV, against a bar of 0.50 and 1.60 for predicting no change"}}, "known_limit": "Against 12 measured cases on GaN and SiC, ten of this method's conduction edges were within about 0.8 eV, as often high as low. MgO's was about 3 eV too low, and that of an oxide of Al and Ti 1.5 eV too high. So a change in the barrier for electrons between insulators was no better than predicting none.", "caveats": ["By our own rule, a cell is partly crystallised if its cations' strongest Bragg peak is over half a perfect crystal's. Glassy ones have 0.15 to 0.4 of it, and some lie between.", "The hybrid's gaps of these glasses can miss those of real films by about 2 eV either way. Silica's is 9.9 eV against a measured 8.9 (Afanas'ev and Stesmans, 2000), and MgO's barriers on GaN are 2.3 eV for holes and 0.1 for electrons, against a measured 1.2 and 2.8 (Supardan and colleagues, 2019)."], "why_null": "On GaN, this method put the conduction edge about 3 eV too low for MgO, and 1.5 eV too high for an oxide of Al and Ti, so it gives no barrier for electrons for insulators like those.", "against_photoemission": "This very pair wasn't compared. In the check's TiO₂ on GaN, the insulator's conduction edge over the channel's valence edge is 0.53 eV above one group's measured value, and the barrier for holes is 0.34 eV above one group's measured value. This design may miss by another amount.", "quench_ps": 13.8, "partly_crystallised": false, "strongest_bragg_peak_of_the_cations": 0.289, "barriers_ev": {"electrons": null, "holes": 0.262}, "r2scan_gap_at_one_k_point_ev": 2.179, "largest_force_left_ev_angstrom": 0.131, "structure_from_learned_potential": {"lattice_angstrom": [[9.567, 5.524, 0.0], [-9.567, 5.524, 0.0], [0.0, 0.0, 46.106]], "sites_fractional": [["Ga", 0.9955, 0.4916, 0.606], ["Ga", 0.1608, 0.8303, 0.6064], ["Ga", 0.9979, 0.9954, 0.607], ["Ga", 0.1642, 0.3294, 0.6076], ["Ga", 0.3278, 0.6693, 0.6133], ["Ga", 0.3291, 0.1648, 0.6085], ["Ga", 0.4998, 0.4993, 0.6085], ["Ga", 0.6661, 0.8282, 0.608], ["Ga", 0.4927, 0.9948, 0.6094], ["Ga", 0.6603, 0.3256, 0.6076], ["Ga", 0.8324, 0.665, 0.6077], ["Ga", 0.8279, 0.1589, 0.6069], ["N", 0.1651, 0.6627, 0.5945], ["N", 0.3287, 0.9983, 0.5943], ["N", 0.1647, 0.1643, 0.5939], ["N", 0.3306, 0.5032, 0.5972], ["N", 0.4956, 0.828, 0.5967], ["N", 0.4952, 0.3312, 0.5943], ["N", 0.6653, 0.6633, 0.5934], ["N", 0.8309, 0.9947, 0.5936], ["N", 0.661, 0.158, 0.594], ["N", 0.8283, 0.4943, 0.5949], ["N", 0.9961, 0.8301, 0.5927], ["N", 0.9961, 0.3258, 0.5934], ["Ga", 0.1677, 0.6664, 0.5523], ["Ga", 0.3331, 0.0003, 0.5522], ["Ga", 0.1667, 0.1663, 0.5519], ["Ga", 0.3333, 0.5016, 0.5534], ["Ga", 0.4989, 0.8322, 0.5533], ["Ga", 0.4991, 0.3332, 0.5522], ["Ga", 0.6668, 0.6665, 0.5519], ["Ga", 0.8331, 0.9991, 0.5518], ["Ga", 0.6658, 0.1651, 0.5521], ["Ga", 0.8324, 0.4995, 0.5522], ["Ga", 0.9994, 0.8329, 0.5513], ["Ga", 0.9996, 0.3319, 0.5516], ["N", 0.0, 0.5, 0.5383], ["N", 0.1667, 0.8333, 0.5383], ["N", 0.0, 0.0, 0.5383], ["N", 0.1667, 0.3333, 0.5383], ["N", 0.3333, 0.6667, 0.5383], ["N", 0.3333, 0.1667, 0.5383], ["N", 0.5, 0.5, 0.5383], ["N", 0.6667, 0.8333, 0.5383], ["N", 0.5, 0.0, 0.5383], ["N", 0.6667, 0.3333, 0.5383], ["N", 0.8333, 0.6667, 0.5383], ["N", 0.8333, 0.1667, 0.5383], ["Ga", 0.0, 0.5, 0.4959], ["Ga", 0.1667, 0.8333, 0.4959], ["Ga", 0.0, 0.0, 0.4959], ["Ga", 0.1667, 0.3333, 0.4959], ["Ga", 0.3333, 0.6667, 0.4959], ["Ga", 0.3333, 0.1667, 0.4959], ["Ga", 0.5, 0.5, 0.4959], ["Ga", 0.6667, 0.8333, 0.4959], ["Ga", 0.5, 0.0, 0.4959], ["Ga", 0.6667, 0.3333, 0.4959], ["Ga", 0.8333, 0.6667, 0.4959], ["Ga", 0.8333, 0.1667, 0.4959], ["N", 0.1667, 0.6667, 0.482], ["N", 0.3333, 1.0, 0.482], ["N", 0.1667, 0.1667, 0.482], ["N", 0.3333, 0.5, 0.482], ["N", 0.5, 0.8333, 0.482], ["N", 0.5, 0.3333, 0.482], ["N", 0.6667, 0.6667, 0.482], ["N", 0.8333, 1.0, 0.482], ["N", 0.6667, 0.1667, 0.482], ["N", 0.8333, 0.5, 0.482], ["N", 0.0, 0.8333, 0.482], ["N", 1.0, 0.3333, 0.482], ["Ga", 0.1667, 0.6667, 0.4396], ["Ga", 0.3333, 1.0, 0.4396], ["Ga", 0.1667, 0.1667, 0.4396], ["Ga", 0.3333, 0.5, 0.4396], ["Ga", 0.5, 0.8333, 0.4396], ["Ga", 0.5, 0.3333, 0.4396], ["Ga", 0.6667, 0.6667, 0.4396], ["Ga", 0.8333, 1.0, 0.4396], ["Ga", 0.6667, 0.1667, 0.4396], ["Ga", 0.8333, 0.5, 0.4396], ["Ga", 0.0, 0.8333, 0.4396], ["Ga", 1.0, 0.3333, 0.4396], ["N", 0.0, 0.5, 0.4257], ["N", 0.1667, 0.8333, 0.4257], ["N", 0.0, 0.0, 0.4257], ["N", 0.1667, 0.3333, 0.4257], ["N", 0.3333, 0.6667, 0.4257], ["N", 0.3333, 0.1667, 0.4257], ["N", 0.5, 0.5, 0.4257], ["N", 0.6667, 0.8333, 0.4257], ["N", 0.5, 0.0, 0.4257], ["N", 0.6667, 0.3333, 0.4257], ["N", 0.8333, 0.6667, 0.4257], ["N", 0.8333, 0.1667, 0.4257], ["Ga", 0.0, 0.5, 0.3832], ["Ga", 0.1667, 0.8333, 0.3832], ["Ga", 0.0, 0.0, 0.3832], ["Ga", 0.1667, 0.3333, 0.3832], ["Ga", 0.3333, 0.6667, 0.3832], ["Ga", 0.3333, 0.1667, 0.3832], ["Ga", 0.5, 0.5, 0.3832], ["Ga", 0.6667, 0.8333, 0.3832], ["Ga", 0.5, 0.0, 0.3832], ["Ga", 0.6667, 0.3333, 0.3832], ["Ga", 0.8333, 0.6667, 0.3832], ["Ga", 0.8333, 0.1667, 0.3832], ["N", 0.1667, 0.6667, 0.3693], ["N", 0.3333, 1.0, 0.3693], ["N", 0.1667, 0.1667, 0.3693], ["N", 0.3333, 0.5, 0.3693], ["N", 0.5, 0.8333, 0.3693], ["N", 0.5, 0.3333, 0.3693], ["N", 0.6667, 0.6667, 0.3693], ["N", 0.8333, 1.0, 0.3693], ["N", 0.6667, 0.1667, 0.3693], ["N", 0.8333, 0.5, 0.3693], ["N", 0.0, 0.8333, 0.3693], ["N", 1.0, 0.3333, 0.3693], ["H", 0.3333, 1.0, 0.3472], ["H", 0.1667, 0.1667, 0.3472], ["H", 0.3333, 0.5, 0.3472], ["H", 0.5, 0.8333, 0.3472], ["H", 0.6667, 0.6667, 0.3472], ["H", 0.6667, 0.1667, 0.3472], ["H", 0.8333, 0.5, 0.3472], ["H", 0.0, 0.8333, 0.3472], ["H", 1.0, 0.3333, 0.3472], ["Ga", 0.004, 0.5033, 0.0058], ["Ga", 0.1653, 0.8433, 0.9973], ["Ga", 0.9984, 0.006, 0.0011], ["Ga", 0.1682, 0.3426, 0.0004], ["Ga", 0.3386, 0.6707, 0.9985], ["Ga", 0.335, 0.17, 0.9967], ["Ga", 0.4974, 0.5048, 0.9997], ["Ga", 0.6695, 0.8417, 0.0006], ["Ga", 0.4951, 0.9979, 0.9998], ["Ga", 0.6648, 0.3352, 0.0067], ["Ga", 0.8366, 0.6789, 0.9981], ["Ga", 0.8335, 0.1699, 0.002], ["N", 0.1696, 0.6742, 0.0115], ["N", 0.3323, 0.0049, 0.0132], ["N", 0.1701, 0.1741, 0.0122], ["N", 0.3343, 0.5061, 0.0153], ["N", 0.4997, 0.8351, 0.0149], ["N", 0.4997, 0.3376, 0.0136], ["N", 0.6669, 0.6703, 0.0127], ["N", 0.8342, 0.0058, 0.0159], ["N", 0.6636, 0.1675, 0.0138], ["N", 0.8346, 0.5054, 0.012], ["N", 0.0004, 0.8392, 0.0148], ["N", 0.9992, 0.3366, 0.0157], ["Ga", 0.1701, 0.6705, 0.056], ["Ga", 0.3329, 0.0008, 0.0554], ["Ga", 0.1676, 0.1676, 0.0555], ["Ga", 0.3337, 0.5014, 0.0566], ["Ga", 0.5, 0.8331, 0.0564], ["Ga", 0.4972, 0.3334, 0.0566], ["Ga", 0.6665, 0.6673, 0.0556], ["Ga", 0.8335, 0.9997, 0.0572], ["Ga", 0.6657, 0.1644, 0.057], ["Ga", 0.8339, 0.5025, 0.0572], ["Ga", 0.0007, 0.8344, 0.0562], ["Ga", 0.0005, 0.3325, 0.0576], ["N", 0.0, 0.5, 0.0702], ["N", 0.1667, 0.8333, 0.0702], ["N", 0.0, 0.0, 0.0702], ["N", 0.1667, 0.3333, 0.0702], ["N", 0.3333, 0.6667, 0.0702], ["N", 0.3333, 0.1667, 0.0702], ["N", 0.5, 0.5, 0.0702], ["N", 0.6667, 0.8333, 0.0702], ["N", 0.5, 0.0, 0.0702], ["N", 0.6667, 0.3333, 0.0702], ["N", 0.8333, 0.6667, 0.0702], ["N", 0.8333, 0.1667, 0.0702], ["Ga", 0.0, 0.5, 0.1127], ["Ga", 0.1667, 0.8333, 0.1127], ["Ga", 0.0, 0.0, 0.1127], ["Ga", 0.1667, 0.3333, 0.1127], ["Ga", 0.3333, 0.6667, 0.1127], ["Ga", 0.3333, 0.1667, 0.1127], ["Ga", 0.5, 0.5, 0.1127], ["Ga", 0.6667, 0.8333, 0.1127], ["Ga", 0.5, 0.0, 0.1127], ["Ga", 0.6667, 0.3333, 0.1127], ["Ga", 0.8333, 0.6667, 0.1127], ["Ga", 0.8333, 0.1667, 0.1127], ["N", 0.1667, 0.6667, 0.1265], ["N", 0.3333, 1.0, 0.1265], ["N", 0.1667, 0.1667, 0.1265], ["N", 0.3333, 0.5, 0.1265], ["N", 0.5, 0.8333, 0.1265], ["N", 0.5, 0.3333, 0.1265], ["N", 0.6667, 0.6667, 0.1265], ["N", 0.8333, 1.0, 0.1265], ["N", 0.6667, 0.1667, 0.1265], ["N", 0.8333, 0.5, 0.1265], ["N", 0.0, 0.8333, 0.1265], ["N", 1.0, 0.3333, 0.1265], ["Ga", 0.1667, 0.6667, 0.169], ["Ga", 0.3333, 1.0, 0.169], ["Ga", 0.1667, 0.1667, 0.169], ["Ga", 0.3333, 0.5, 0.169], ["Ga", 0.5, 0.8333, 0.169], ["Ga", 0.5, 0.3333, 0.169], ["Ga", 0.6667, 0.6667, 0.169], ["Ga", 0.8333, 1.0, 0.169], ["Ga", 0.6667, 0.1667, 0.169], ["Ga", 0.8333, 0.5, 0.169], ["Ga", 0.0, 0.8333, 0.169], ["Ga", 1.0, 0.3333, 0.169], ["N", 0.0, 0.5, 0.1829], ["N", 0.1667, 0.8333, 0.1829], ["N", 0.0, 0.0, 0.1829], ["N", 0.1667, 0.3333, 0.1829], ["N", 0.3333, 0.6667, 0.1829], ["N", 0.3333, 0.1667, 0.1829], ["N", 0.5, 0.5, 0.1829], ["N", 0.6667, 0.8333, 0.1829], ["N", 0.5, 0.0, 0.1829], ["N", 0.6667, 0.3333, 0.1829], ["N", 0.8333, 0.6667, 0.1829], ["N", 0.8333, 0.1667, 0.1829], ["Ga", 0.0, 0.5, 0.2253], ["Ga", 0.1667, 0.8333, 0.2253], ["Ga", 0.0, 0.0, 0.2253], ["Ga", 0.1667, 0.3333, 0.2253], ["Ga", 0.3333, 0.6667, 0.2253], ["Ga", 0.3333, 0.1667, 0.2253], ["Ga", 0.5, 0.5, 0.2253], ["Ga", 0.6667, 0.8333, 0.2253], ["Ga", 0.5, 0.0, 0.2253], ["Ga", 0.6667, 0.3333, 0.2253], ["Ga", 0.8333, 0.6667, 0.2253], ["Ga", 0.8333, 0.1667, 0.2253], ["N", 0.1667, 0.6667, 0.2392], ["N", 0.3333, 1.0, 0.2392], ["N", 0.1667, 0.1667, 0.2392], ["N", 0.3333, 0.5, 0.2392], ["N", 0.5, 0.8333, 0.2392], ["N", 0.5, 0.3333, 0.2392], ["N", 0.6667, 0.6667, 0.2392], ["N", 0.8333, 1.0, 0.2392], ["N", 0.6667, 0.1667, 0.2392], ["N", 0.8333, 0.5, 0.2392], ["N", 0.0, 0.8333, 0.2392], ["N", 1.0, 0.3333, 0.2392], ["H", 0.3333, 1.0, 0.2613], ["H", 0.1667, 0.1667, 0.2613], ["H", 0.3333, 0.5, 0.2613], ["H", 0.5, 0.8333, 0.2613], ["H", 0.6667, 0.6667, 0.2613], ["H", 0.6667, 0.1667, 0.2613], ["H", 0.8333, 0.5, 0.2613], ["H", 0.0, 0.8333, 0.2613], ["H", 1.0, 0.3333, 0.2613], ["Ti", 0.3506, 0.198, 0.9196], ["Al", 0.3007, 0.69, 0.8848], ["O", 0.4659, 0.3026, 0.7981], ["O", 0.7199, 0.5466, 0.6978], ["O", 0.1666, 0.0509, 0.9136], ["O", 0.5799, 0.6563, 0.7621], ["O", 0.5972, 0.0582, 0.8545], ["O", 0.3831, 0.9758, 0.7732], ["O", 0.3682, 0.1895, 0.9577], ["O", 0.2998, 0.7815, 0.7148], ["Ti", 0.7218, 0.7896, 0.8904], ["Ti", 0.3465, 0.4145, 0.8808], ["O", 0.6861, 0.2539, 0.8027], ["O", 0.1407, 0.4591, 0.8087], ["O", 0.7092, 0.9867, 0.697], ["O", 0.8543, 0.8386, 0.6896], ["O", 0.7981, 0.9279, 0.7693], ["O", 0.4788, 0.9617, 0.9614], ["O", 0.4466, 0.9758, 0.6483], ["Ti", 0.6161, 0.8326, 0.7762], ["O", 0.268, 0.0523, 0.8275], ["Al", 0.6556, 0.4721, 0.8826], ["O", 0.3317, 0.5598, 0.9009], ["O", 0.1777, 0.2325, 0.8153], ["O", 0.1204, 0.8106, 0.7509], ["O", 0.5624, 0.9151, 0.7464], ["Ti", 0.9997, 0.2973, 0.6662], ["O", 0.5154, 0.2776, 0.6971], ["O", 0.829, 0.5367, 0.8923], ["Ti", 0.9935, 0.8701, 0.9417], ["Ti", 0.5411, 0.0359, 0.8935], ["O", 0.1171, 0.7879, 0.6447], ["O", 0.0462, 0.4127, 0.6972], ["O", 0.0397, 0.7954, 0.8582], ["O", 0.2983, 0.2222, 0.871], ["O", 0.86, 0.7132, 0.9596], ["Al", 0.3788, 0.8441, 0.7508], ["O", 0.4985, 0.4113, 0.9016], ["O", 0.6029, 0.4522, 0.7461], ["O", 0.3478, 0.6968, 0.7724], ["Ti", 0.971, 0.6105, 0.8666], ["O", 0.8542, 0.7452, 0.744], ["O", 0.0395, 0.6811, 0.6925], ["O", 0.6512, 0.5466, 0.8049], ["O", 0.1084, 0.5447, 0.7463], ["Ti", 0.5552, 0.8656, 0.839], ["O", 0.8553, 0.1959, 0.963], ["O", 0.408, 0.8522, 0.9047], ["Ti", 0.061, 0.3033, 0.8316], ["O", 0.9551, 0.1419, 0.9107], ["O", 0.0608, 0.0674, 0.7527], ["O", 0.5318, 0.5266, 0.6473], ["Ti", 0.1653, 0.1443, 0.6749], ["O", 0.4881, 0.0252, 0.6983], ["O", 0.0788, 0.3082, 0.7541], ["O", 0.3228, 0.1636, 0.6494], ["O", 0.4776, 0.1462, 0.9045], ["Ti", 0.0803, 0.9417, 0.8356], ["Ti", 0.4633, 0.1575, 0.7717], ["Al", 0.3898, 0.8587, 0.6795], ["O", 0.6835, 0.8942, 0.9624], ["O", 0.2471, 0.2675, 0.7048], ["Al", 0.1118, 0.6385, 0.6622], ["O", 0.6697, 0.0311, 0.9179], ["O", 0.1511, 0.3042, 0.6478], ["O", 0.588, 0.6789, 0.7015], ["Ti", 0.6692, 0.6525, 0.6689], ["O", 0.3337, 0.1777, 0.751], ["O", 0.8884, 0.8602, 0.9087], ["Ti", 0.6802, 0.3799, 0.718], ["O", 0.5966, 0.2034, 0.7445], ["O", 0.6146, 0.363, 0.8519], ["O", 0.7662, 0.2661, 0.7024], ["O", 0.8227, 0.1691, 0.746], ["O", 0.1679, 0.4087, 0.9641], ["O", 0.297, 0.6974, 0.6561], ["Ti", 0.6798, 0.6399, 0.7295], ["Ti", 0.3189, 0.4839, 0.9413], ["O", 0.9908, 0.1427, 0.6875], ["Ti", 0.4826, 0.1625, 0.668], ["Al", 0.1153, 0.6875, 0.7266], ["Ti", 0.0954, 0.1447, 0.8898], ["O", 0.8418, 0.1487, 0.6468], ["O", 0.8578, 0.46, 0.7385], ["Ti", 0.929, 0.1198, 0.7675], ["O", 0.5908, 0.7489, 0.9156], ["O", 0.3367, 0.4248, 0.7658], ["Ti", 0.7074, 0.4193, 0.819], ["O", 0.9939, 0.8723, 0.8011], ["O", 0.6229, 0.2724, 0.6453], ["Ti", 0.3293, 0.2398, 0.8298], ["O", 0.122, 0.6156, 0.8814], ["O", 0.4558, 0.4827, 0.9612], ["O", 0.9685, 0.0057, 0.9613], ["O", 0.8825, 0.5266, 0.8312], ["Ti", 0.8248, 0.979, 0.6724], ["O", 0.6272, 0.9742, 0.8047], ["O", 0.6726, 0.6314, 0.8661], ["O", 0.1449, 0.3269, 0.8676], ["Ti", 0.9426, 0.3621, 0.7311], ["Ti", 0.2196, 0.5112, 0.7727], ["Ti", 0.0069, 0.8743, 0.7619], ["Ti", 0.9995, 0.8263, 0.6724], ["Ti", 0.6535, 0.09, 0.72], ["O", 0.0096, 0.9871, 0.647], ["Ti", 0.5152, 0.8472, 0.9401], ["O", 0.3852, 0.75, 0.8516], ["O", 0.9094, 0.1598, 0.8049], ["O", 0.6891, 0.8287, 0.6476], ["Ti", 0.8341, 0.0603, 0.9401], ["O", 0.4168, 0.459, 0.8427], ["O", 0.8874, 0.2757, 0.8466], ["Al", 0.582, 0.6013, 0.8329], ["O", 0.6965, 0.8916, 0.8629], ["O", 0.8396, 0.684, 0.6474], ["O", 0.1419, 0.8686, 0.9593], ["O", 0.2547, 0.3122, 0.9181], ["Al", 0.5149, 0.4727, 0.7762], ["O", 0.1425, 0.984, 0.6908], ["O", 0.3747, 0.6789, 0.9584], ["O", 0.0138, 0.4742, 0.6455], ["Ti", 0.2247, 0.2492, 0.7435], ["O", 0.5709, 0.7333, 0.8151], ["O", 0.0169, 0.0384, 0.8576], ["Ti", 0.7439, 0.1557, 0.8243]]}, "structure_after_r2scan": {"lattice_angstrom": [[9.567, 5.524, 0.0], [-9.567, 5.524, 0.0], [0.0, 0.0, 46.106]], "sites_fractional": [["Ga", 0.9988, 0.4908, 0.6062], ["Ga", 0.1636, 0.8296, 0.6063], ["Ga", 0.0014, 0.9947, 0.6076], ["Ga", 0.1675, 0.3285, 0.6079], ["Ga", 0.3319, 0.6693, 0.6127], ["Ga", 0.3326, 0.1642, 0.6091], ["Ga", 0.5035, 0.4992, 0.6093], ["Ga", 0.6697, 0.8276, 0.6086], ["Ga", 0.4961, 0.9947, 0.6094], ["Ga", 0.6634, 0.3253, 0.6079], ["Ga", 0.8352, 0.6644, 0.6082], ["Ga", 0.831, 0.1581, 0.6074], ["N", 0.1678, 0.6622, 0.5944], ["N", 0.3317, 0.9979, 0.5945], ["N", 0.1679, 0.1633, 0.5943], ["N", 0.334, 0.5021, 0.5973], ["N", 0.4999, 0.8284, 0.5966], ["N", 0.498, 0.3307, 0.5948], ["N", 0.6683, 0.6628, 0.5938], ["N", 0.8341, 0.994, 0.594], ["N", 0.6645, 0.1581, 0.5943], ["N", 0.8316, 0.494, 0.5952], ["N", 0.9985, 0.8294, 0.5929], ["N", 0.9992, 0.3248, 0.5936], ["Ga", 0.1679, 0.6663, 0.5523], ["Ga", 0.3335, 0.0004, 0.5523], ["Ga", 0.1671, 0.1661, 0.5522], ["Ga", 0.3339, 0.5015, 0.5535], ["Ga", 0.4996, 0.8323, 0.5533], ["Ga", 0.4994, 0.3332, 0.5525], ["Ga", 0.6671, 0.6664, 0.5522], ["Ga", 0.8334, 0.999, 0.5521], ["Ga", 0.6662, 0.1651, 0.5523], ["Ga", 0.8327, 0.4995, 0.5524], ["Ga", 0.9994, 0.8329, 0.5516], ["Ga", 0.9999, 0.3317, 0.5518], ["N", 0.0, 0.5, 0.5383], ["N", 0.1667, 0.8333, 0.5383], ["N", 0.0, 0.0, 0.5383], ["N", 0.1667, 0.3333, 0.5383], ["N", 0.3333, 0.6667, 0.5383], ["N", 0.3333, 0.1667, 0.5383], ["N", 0.5, 0.5, 0.5383], ["N", 0.6667, 0.8333, 0.5383], ["N", 0.5, 0.0, 0.5383], ["N", 0.6667, 0.3333, 0.5383], ["N", 0.8333, 0.6667, 0.5383], ["N", 0.8333, 0.1667, 0.5383], ["Ga", 0.0, 0.5, 0.4959], ["Ga", 0.1667, 0.8333, 0.4959], ["Ga", 0.0, 0.0, 0.4959], ["Ga", 0.1667, 0.3333, 0.4959], ["Ga", 0.3333, 0.6667, 0.4959], ["Ga", 0.3333, 0.1667, 0.4959], ["Ga", 0.5, 0.5, 0.4959], ["Ga", 0.6667, 0.8333, 0.4959], ["Ga", 0.5, 0.0, 0.4959], ["Ga", 0.6667, 0.3333, 0.4959], ["Ga", 0.8333, 0.6667, 0.4959], ["Ga", 0.8333, 0.1667, 0.4959], ["N", 0.1667, 0.6667, 0.482], ["N", 0.3333, 1.0, 0.482], ["N", 0.1667, 0.1667, 0.482], ["N", 0.3333, 0.5, 0.482], ["N", 0.5, 0.8333, 0.482], ["N", 0.5, 0.3333, 0.482], ["N", 0.6667, 0.6667, 0.482], ["N", 0.8333, 1.0, 0.482], ["N", 0.6667, 0.1667, 0.482], ["N", 0.8333, 0.5, 0.482], ["N", 0.0, 0.8333, 0.482], ["N", 1.0, 0.3333, 0.482], ["Ga", 0.1667, 0.6667, 0.4396], ["Ga", 0.3333, 1.0, 0.4396], ["Ga", 0.1667, 0.1667, 0.4396], ["Ga", 0.3333, 0.5, 0.4396], ["Ga", 0.5, 0.8333, 0.4396], ["Ga", 0.5, 0.3333, 0.4396], ["Ga", 0.6667, 0.6667, 0.4396], ["Ga", 0.8333, 1.0, 0.4396], ["Ga", 0.6667, 0.1667, 0.4396], ["Ga", 0.8333, 0.5, 0.4396], ["Ga", 0.0, 0.8333, 0.4396], ["Ga", 1.0, 0.3333, 0.4396], ["N", 0.0, 0.5, 0.4257], ["N", 0.1667, 0.8333, 0.4257], ["N", 0.0, 0.0, 0.4257], ["N", 0.1667, 0.3333, 0.4257], ["N", 0.3333, 0.6667, 0.4257], ["N", 0.3333, 0.1667, 0.4257], ["N", 0.5, 0.5, 0.4257], ["N", 0.6667, 0.8333, 0.4257], ["N", 0.5, 0.0, 0.4257], ["N", 0.6667, 0.3333, 0.4257], ["N", 0.8333, 0.6667, 0.4257], ["N", 0.8333, 0.1667, 0.4257], ["Ga", 0.0, 0.5, 0.3832], ["Ga", 0.1667, 0.8333, 0.3832], ["Ga", 0.0, 0.0, 0.3832], ["Ga", 0.1667, 0.3333, 0.3832], ["Ga", 0.3333, 0.6667, 0.3832], ["Ga", 0.3333, 0.1667, 0.3832], ["Ga", 0.5, 0.5, 0.3832], ["Ga", 0.6667, 0.8333, 0.3832], ["Ga", 0.5, 0.0, 0.3832], ["Ga", 0.6667, 0.3333, 0.3832], ["Ga", 0.8333, 0.6667, 0.3832], ["Ga", 0.8333, 0.1667, 0.3832], ["N", 0.1667, 0.6667, 0.3693], ["N", 0.3333, 1.0, 0.3693], ["N", 0.1667, 0.1667, 0.3693], ["N", 0.3333, 0.5, 0.3693], ["N", 0.5, 0.8333, 0.3693], ["N", 0.5, 0.3333, 0.3693], ["N", 0.6667, 0.6667, 0.3693], ["N", 0.8333, 1.0, 0.3693], ["N", 0.6667, 0.1667, 0.3693], ["N", 0.8333, 0.5, 0.3693], ["N", 0.0, 0.8333, 0.3693], ["N", 1.0, 0.3333, 0.3693], ["H", 0.3333, 1.0, 0.3472], ["H", 0.1667, 0.1667, 0.3472], ["H", 0.3333, 0.5, 0.3472], ["H", 0.5, 0.8333, 0.3472], ["H", 0.6667, 0.6667, 0.3472], ["H", 0.6667, 0.1667, 0.3472], ["H", 0.8333, 0.5, 0.3472], ["H", 0.0, 0.8333, 0.3472], ["H", 1.0, 0.3333, 0.3472], ["Ga", 0.0049, 0.5025, 0.0048], ["Ga", 0.1658, 0.8428, 0.9971], ["Ga", 0.9984, 0.0057, 0.0006], ["Ga", 0.1683, 0.3427, 0.0004], ["Ga", 0.3391, 0.67, 0.9986], ["Ga", 0.3357, 0.1701, 0.9966], ["Ga", 0.4974, 0.5044, 0.9996], ["Ga", 0.6698, 0.8423, 0.0006], ["Ga", 0.4951, 0.9973, 0.9995], ["Ga", 0.6653, 0.335, 0.006], ["Ga", 0.837, 0.6787, 0.9981], ["Ga", 0.8342, 0.1703, 0.0016], ["N", 0.17, 0.6737, 0.0115], ["N", 0.3326, 0.0048, 0.0132], ["N", 0.1703, 0.1739, 0.0121], ["N", 0.3347, 0.5058, 0.0155], ["N", 0.5002, 0.8349, 0.015], ["N", 0.5004, 0.3376, 0.0137], ["N", 0.6673, 0.6707, 0.0127], ["N", 0.8351, 0.0065, 0.0157], ["N", 0.6641, 0.1675, 0.0137], ["N", 0.8356, 0.5052, 0.0121], ["N", 0.0011, 0.8398, 0.0147], ["N", 0.9994, 0.3363, 0.0158], ["Ga", 0.1699, 0.6703, 0.0557], ["Ga", 0.3329, 0.0008, 0.0553], ["Ga", 0.1675, 0.1675, 0.0552], ["Ga", 0.3337, 0.5013, 0.0566], ["Ga", 0.5, 0.833, 0.0563], ["Ga", 0.4974, 0.3334, 0.0564], ["Ga", 0.6665, 0.6674, 0.0554], ["Ga", 0.8337, 0.9999, 0.057], ["Ga", 0.6657, 0.1645, 0.0567], ["Ga", 0.8341, 0.5025, 0.0569], ["Ga", 0.0007, 0.8347, 0.056], ["Ga", 0.0004, 0.3326, 0.0575], ["N", 0.0, 0.5, 0.0702], ["N", 0.1667, 0.8333, 0.0702], ["N", 0.0, 0.0, 0.0702], ["N", 0.1667, 0.3333, 0.0702], ["N", 0.3333, 0.6667, 0.0702], ["N", 0.3333, 0.1667, 0.0702], ["N", 0.5, 0.5, 0.0702], ["N", 0.6667, 0.8333, 0.0702], ["N", 0.5, 0.0, 0.0702], ["N", 0.6667, 0.3333, 0.0702], ["N", 0.8333, 0.6667, 0.0702], ["N", 0.8333, 0.1667, 0.0702], ["Ga", 0.0, 0.5, 0.1127], ["Ga", 0.1667, 0.8333, 0.1127], ["Ga", 0.0, 0.0, 0.1127], ["Ga", 0.1667, 0.3333, 0.1127], ["Ga", 0.3333, 0.6667, 0.1127], ["Ga", 0.3333, 0.1667, 0.1127], ["Ga", 0.5, 0.5, 0.1127], ["Ga", 0.6667, 0.8333, 0.1127], ["Ga", 0.5, 0.0, 0.1127], ["Ga", 0.6667, 0.3333, 0.1127], ["Ga", 0.8333, 0.6667, 0.1127], ["Ga", 0.8333, 0.1667, 0.1127], ["N", 0.1667, 0.6667, 0.1265], ["N", 0.3333, 1.0, 0.1265], ["N", 0.1667, 0.1667, 0.1265], ["N", 0.3333, 0.5, 0.1265], ["N", 0.5, 0.8333, 0.1265], ["N", 0.5, 0.3333, 0.1265], ["N", 0.6667, 0.6667, 0.1265], ["N", 0.8333, 1.0, 0.1265], ["N", 0.6667, 0.1667, 0.1265], ["N", 0.8333, 0.5, 0.1265], ["N", 0.0, 0.8333, 0.1265], ["N", 1.0, 0.3333, 0.1265], ["Ga", 0.1667, 0.6667, 0.169], ["Ga", 0.3333, 1.0, 0.169], ["Ga", 0.1667, 0.1667, 0.169], ["Ga", 0.3333, 0.5, 0.169], ["Ga", 0.5, 0.8333, 0.169], ["Ga", 0.5, 0.3333, 0.169], ["Ga", 0.6667, 0.6667, 0.169], ["Ga", 0.8333, 1.0, 0.169], ["Ga", 0.6667, 0.1667, 0.169], ["Ga", 0.8333, 0.5, 0.169], ["Ga", 0.0, 0.8333, 0.169], ["Ga", 1.0, 0.3333, 0.169], ["N", 0.0, 0.5, 0.1829], ["N", 0.1667, 0.8333, 0.1829], ["N", 0.0, 0.0, 0.1829], ["N", 0.1667, 0.3333, 0.1829], ["N", 0.3333, 0.6667, 0.1829], ["N", 0.3333, 0.1667, 0.1829], ["N", 0.5, 0.5, 0.1829], ["N", 0.6667, 0.8333, 0.1829], ["N", 0.5, 0.0, 0.1829], ["N", 0.6667, 0.3333, 0.1829], ["N", 0.8333, 0.6667, 0.1829], ["N", 0.8333, 0.1667, 0.1829], ["Ga", 0.0, 0.5, 0.2253], ["Ga", 0.1667, 0.8333, 0.2253], ["Ga", 0.0, 0.0, 0.2253], ["Ga", 0.1667, 0.3333, 0.2253], ["Ga", 0.3333, 0.6667, 0.2253], ["Ga", 0.3333, 0.1667, 0.2253], ["Ga", 0.5, 0.5, 0.2253], ["Ga", 0.6667, 0.8333, 0.2253], ["Ga", 0.5, 0.0, 0.2253], ["Ga", 0.6667, 0.3333, 0.2253], ["Ga", 0.8333, 0.6667, 0.2253], ["Ga", 0.8333, 0.1667, 0.2253], ["N", 0.1667, 0.6667, 0.2392], ["N", 0.3333, 1.0, 0.2392], ["N", 0.1667, 0.1667, 0.2392], ["N", 0.3333, 0.5, 0.2392], ["N", 0.5, 0.8333, 0.2392], ["N", 0.5, 0.3333, 0.2392], ["N", 0.6667, 0.6667, 0.2392], ["N", 0.8333, 1.0, 0.2392], ["N", 0.6667, 0.1667, 0.2392], ["N", 0.8333, 0.5, 0.2392], ["N", 0.0, 0.8333, 0.2392], ["N", 1.0, 0.3333, 0.2392], ["H", 0.3333, 1.0, 0.2613], ["H", 0.1667, 0.1667, 0.2613], ["H", 0.3333, 0.5, 0.2613], ["H", 0.5, 0.8333, 0.2613], ["H", 0.6667, 0.6667, 0.2613], ["H", 0.6667, 0.1667, 0.2613], ["H", 0.8333, 0.5, 0.2613], ["H", 0.0, 0.8333, 0.2613], ["H", 1.0, 0.3333, 0.2613], ["Ti", 0.3537, 0.1987, 0.9194], ["Al", 0.2994, 0.6876, 0.8852], ["O", 0.4801, 0.3031, 0.7992], ["O", 0.7426, 0.5503, 0.6993], ["O", 0.167, 0.0488, 0.914], ["O", 0.5975, 0.6562, 0.7622], ["O", 0.6058, 0.055, 0.8549], ["O", 0.4028, 0.9816, 0.7779], ["O", 0.3702, 0.1892, 0.9579], ["O", 0.3198, 0.7754, 0.7131], ["Ti", 0.7238, 0.7811, 0.8909], ["Ti", 0.3397, 0.409, 0.8811], ["O", 0.6863, 0.245, 0.8035], ["O", 0.1504, 0.4507, 0.8082], ["O", 0.7129, 0.9809, 0.6971], ["O", 0.8621, 0.8363, 0.6903], ["O", 0.7948, 0.922, 0.7676], ["O", 0.4784, 0.9599, 0.9615], ["O", 0.457, 0.9788, 0.6485], ["Ti", 0.6121, 0.8257, 0.7755], ["O", 0.2832, 0.046, 0.8323], ["Al", 0.6484, 0.4591, 0.8837], ["O", 0.332, 0.5584, 0.9013], ["O", 0.193, 0.2239, 0.8165], ["O", 0.1741, 0.8103, 0.7507], ["O", 0.5599, 0.9156, 0.7471], ["Ti", 0.0065, 0.2948, 0.6665], ["O", 0.5305, 0.2808, 0.698], ["O", 0.8216, 0.521, 0.8934], ["Ti", 0.9945, 0.8672, 0.9416], ["Ti", 0.5395, 0.0311, 0.8931], ["O", 0.1237, 0.7882, 0.6448], ["O", 0.0557, 0.4099, 0.6973], ["O", 0.0339, 0.7819, 0.8578], ["O", 0.3001, 0.2184, 0.873], ["O", 0.8593, 0.711, 0.9597], ["Al", 0.3704, 0.8452, 0.7525], ["O", 0.4941, 0.4032, 0.9034], ["O", 0.627, 0.4584, 0.7475], ["O", 0.3595, 0.6968, 0.7726], ["Ti", 0.9653, 0.5981, 0.8678], ["O", 0.8952, 0.7526, 0.7451], ["O", 0.0534, 0.6785, 0.6926], ["O", 0.6557, 0.5447, 0.8068], ["O", 0.1251, 0.5368, 0.7454], ["Ti", 0.5589, 0.8596, 0.8392], ["O", 0.8566, 0.1973, 0.9627], ["O", 0.4047, 0.848, 0.9057], ["Ti", 0.0686, 0.2934, 0.8301], ["O", 0.9474, 0.1252, 0.9099], ["O", 0.0728, 0.0589, 0.7527], ["O", 0.5402, 0.5253, 0.6481], ["Ti", 0.1717, 0.1422, 0.6753], ["O", 0.4966, 0.027, 0.6984], ["O", 0.0905, 0.2985, 0.7546], ["O", 0.3298, 0.1633, 0.6501], ["O", 0.4809, 0.1451, 0.9045], ["Ti", 0.0929, 0.9354, 0.8361], ["Ti", 0.4835, 0.161, 0.7734], ["Al", 0.4044, 0.8597, 0.6791], ["O", 0.6839, 0.8956, 0.9626], ["O", 0.2568, 0.2609, 0.7056], ["Al", 0.1233, 0.6401, 0.6614], ["O", 0.6671, 0.0306, 0.9178], ["O", 0.1574, 0.3004, 0.648], ["O", 0.6055, 0.6747, 0.7038], ["Ti", 0.6789, 0.6495, 0.6699], ["O", 0.346, 0.1734, 0.753], ["O", 0.8933, 0.8462, 0.9078], ["Ti", 0.6969, 0.3785, 0.7186], ["O", 0.6099, 0.2027, 0.7449], ["O", 0.5998, 0.3477, 0.8529], ["O", 0.7775, 0.2636, 0.7028], ["O", 0.833, 0.1624, 0.7455], ["O", 0.1658, 0.4099, 0.9644], ["O", 0.3074, 0.7002, 0.6549], ["Ti", 0.7095, 0.6471, 0.7306], ["Ti", 0.3159, 0.4786, 0.9413], ["O", 0.9977, 0.1401, 0.688], ["Ti", 0.4917, 0.1645, 0.6686], ["Al", 0.1388, 0.6789, 0.7247], ["Ti", 0.0935, 0.1349, 0.8897], ["O", 0.8488, 0.1452, 0.6471], ["O", 0.871, 0.4518, 0.7405], ["Ti", 0.9356, 0.1066, 0.7668], ["O", 0.5956, 0.7518, 0.9163], ["O", 0.3511, 0.4236, 0.7661], ["Ti", 0.6987, 0.4065, 0.8203], ["O", 0.0284, 0.8764, 0.7993], ["O", 0.6311, 0.275, 0.6458], ["Ti", 0.3439, 0.2338, 0.8319], ["O", 0.1198, 0.6074, 0.8822], ["O", 0.4543, 0.4812, 0.9614], ["O", 0.9675, 0.0024, 0.961], ["O", 0.8732, 0.5087, 0.8335], ["Ti", 0.831, 0.9761, 0.6728], ["O", 0.6372, 0.969, 0.8054], ["O", 0.6681, 0.62, 0.8675], ["O", 0.1453, 0.318, 0.8677], ["Ti", 0.9533, 0.3541, 0.7315], ["Ti", 0.235, 0.5086, 0.7724], ["Ti", 0.0529, 0.8779, 0.7609], ["Ti", 0.0085, 0.8237, 0.673], ["Ti", 0.6586, 0.0839, 0.7207], ["O", 0.0162, 0.9845, 0.6475], ["Ti", 0.5114, 0.8426, 0.9401], ["O", 0.3871, 0.7533, 0.8526], ["O", 0.9188, 0.1514, 0.8042], ["O", 0.6956, 0.8249, 0.6482], ["Ti", 0.8297, 0.0581, 0.9401], ["O", 0.4165, 0.4541, 0.8441], ["O", 0.8978, 0.2676, 0.846], ["Al", 0.5807, 0.5961, 0.834], ["O", 0.7003, 0.8816, 0.8628], ["O", 0.8462, 0.6813, 0.6479], ["O", 0.1427, 0.8639, 0.9591], ["O", 0.2501, 0.3087, 0.919], ["Al", 0.5304, 0.4755, 0.7762], ["O", 0.1477, 0.9801, 0.6917], ["O", 0.3752, 0.6772, 0.9589], ["O", 0.0237, 0.4742, 0.6455], ["Ti", 0.2364, 0.2442, 0.7444], ["O", 0.5647, 0.7232, 0.8153], ["O", 0.0228, 0.0295, 0.8571], ["Ti", 0.7513, 0.1493, 0.8243]]}, "definitions": "The barrier for holes is the channel's valence edge less the insulator's, and that for electrons is the insulator's conduction edge less the channel's. By our own rule, the glass's valence edge passes over one filled level for every 20 anions, which in oxides usually puts it 0.2 to 0.7 eV under the highest, and with nitrogen can put it further. Its conduction edge passes over up to as many empty levels that are spread over fewer than ten atoms.", "run_times": ["r²SCAN and HSE06 on the channel's crystal (4 atoms): 11 s on 16 vCPUs (Intel Xeon).", "melt, quench and vibrations of the glass with PET-MAD, 6 runs (116 atoms): 2,775 to 2,867 s each on 4 vCPUs (AMD EPYC).", "r²SCAN relaxation of the glass in the DFT code, 6 runs (116 atoms): 217 to 786 s each on 16 vCPUs (AMD EPYC, Intel Xeon).", "levels of the glass in the DFT code, once with HSE06 and twice with dielectric-dependent PBE0, 6 runs (116 atoms): 371 to 501 s each on 16 vCPUs (AMD EPYC, Intel Xeon).", "melt and quench of the insulator on the channel with PET-MAD, 10 runs (293 atoms): 1,345 to 2,714 s each on 16 vCPUs (AMD EPYC, Intel Xeon).", "r²SCAN relaxation of the stack in the DFT code, 10 runs (383 atoms): 422 to 1,247 s each on 16 vCPUs (AMD EPYC, Intel Xeon)."]}